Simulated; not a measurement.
{"formula": "Ni2Pt", "space_group": "C2/m", "property": "relaxed structure and formation energy", "method": {"name": "r²SCAN", "program": "dft", "known_error": "On magnetic metals in our tests, it missed measured formation enthalpies by 0.08 eV per atom and volumes by 2% on average. Its competing phases and elements may have used any of our builds. Put on one zero, their energies agreed within 0.13 meV per atom in nine of ten, but about one magnetic run in fifty ended in another state."}, "notes": ["A learned potential took the relaxation's first steps, and DFT finished it. No distortion of lower symmetry was looked for, except any that an order of spins or orbitals brings, so the crystal may be unstable against one.", "The values with spin–orbit coupling rest on a further run, with no atom moved and the spins started along c. All the others leave it out.", "The hull is built from a list of measured and predicted phases of these elements, in the same method. Most of those were relaxed by a learned potential and then loosely by DFT, which in a few left the potential's cell as it was.", "In our tests the cohesive energies of 22 transition metals missed by 0.4 eV per atom on average, and a compound carries its elements' errors in proportion.", "The states at the Fermi level are averaged over about 0.1 eV.", "A label such as Ni1 counts that element's sites, in the structure's order.", "The formation energy is relative to ferromagnetic fcc Ni and fcc Pt.", "r²SCAN can give a metal moments that are too large, or that the real one lacks, and can choose the wrong order."], "values": {"formation_energy_eV_per_atom": -0.065, "energy_above_hull_meV_per_atom": 38, "cohesive_energy_eV_per_atom": 5.06, "band_gap_eV": 0.0, "states_at_fermi_level_per_eV_per_atom": 1.15, "unenhanced_sommerfeld_coefficient_mJ_per_K2_per_mol_of_atoms": 2.71, "density_g_per_cm3": 13.98, "volume_Å3_per_atom": 12.37, "magnetic_order": "ferromagnetic", "kind_of_order_is_decided_in_this_method": true, "net_moment_μB_per_formula_unit": 1.95, "formation_energy_with_spin_orbit_eV_per_atom": -0.061, "band_gap_with_spin_orbit_eV": 0.0, "states_at_fermi_level_with_spin_orbit_per_eV_per_atom": 1.16, "dimensions_of_bonding": 3, "is_polar": false, "nearest_neighbours_Å": {"Ni–Ni": 2.43, "Ni–Pt": 2.55}, "neighbours": {"Ni1": "8 Ni at 2.43 to 2.77 Å and 4 Pt (2 at 2.56 and 2 at 2.61 Å) [cuboctahedron]", "Ni2": "8 Ni at 2.48 to 2.70 Å and 4 Pt (1 at 2.55, 2 at 2.62 and 1 at 2.64 Å) [cuboctahedron]", "Pt": "8 Ni at 2.55 to 2.64 Å and 4 Pt (2 at 2.65 and 2 at 2.74 Å) [cuboctahedron]"}, "lowest_mixture_of_other_formulas": [{"formula": "Ni3Pt", "space_group": "Pm-3m", "share_of_atoms": 0.667, "formation_energy_eV_per_atom": -0.09, "structure_is_from": "the Materials Project"}, {"formula": "NiPt", "space_group": "P4/mmm", "share_of_atoms": 0.333, "formation_energy_eV_per_atom": -0.132, "structure_is_from": "the Materials Project"}], "energy_above_that_mixture_meV_per_atom": 38}, "structure": {"cell": {"a": 11.131, "b": 2.654, "c": 5.192, "beta": 104.52}, "sites": [["Ni", "4i", -0.0014, 0, 0.2329], ["Ni", "4i", 0.3389, 0, 0.9175], ["Pt", "4i", 0.3387, 0, 0.4083]], "relaxed_in": "r²SCAN", "before_relaxation": {"source": "a calculated one from the Alexandria database", "space_group": "C2/m", "cell": {"a": 11.217, "b": 2.668, "c": 5.256, "beta": 104.35}, "sites": [["Ni", "4i", 0.0002, 0, 0.2332], ["Ni", "4i", 0.3373, 0, 0.9181], ["Pt", "4i", 0.3392, 0, 0.4097]]}}, "notes_on_the_results": {"notes": ["Another structure of this formula, one from Alexandria in space group Cmcm, lies 31 meV per atom below the crystal. That structure has a formation energy of −0.097 eV per atom and 12.3 Å³ per atom, and is listed with 6 atoms in its primitive cell. On its own mesh of k-points, that structure's gap is zero in r²SCAN."]}, "run_times": {"relaxation_and_ground_state": ["The learned potential PET-OMat, first guess at the structure, which DFT may not use (6 atoms): 9 s on 4 vCPUs (AMD EPYC).", "r²SCAN single point, 12 runs (6 atoms): from 12 s (135 k-points, spin-polarised) to 43 s (600 k-points, spin-polarised, light settings) on 4 vCPUs (AMD EPYC), summing to 5.7 min.", "r²SCAN single point, 28 runs (spin-polarised): from 10 s (12 atoms, 324 k-points, light settings) to 30 s (12 atoms, 384 k-points, light settings) on 16 vCPUs (AMD EPYC), summing to 7.9 min.", "r²SCAN relaxation, 4 runs (spin-polarised): from 18 s (6 atoms, 525 k-points, 6 steps) to 25 s (12 atoms, 300 k-points, 6 steps) on 16 vCPUs (AMD EPYC), summing to 86 s.", "r²SCAN single point with band energies, 2 runs (6 atoms, 1,280 k-points, spin-polarised): 22 s (bands at 404 k-points) and 26 s (bands at 403 k-points) on 16 vCPUs (AMD EPYC).", "r²SCAN single point with density of states (6 atoms, 270 k-points, 2,160-point k-mesh for the density of states, spin-polarised): 9 s on 16 vCPUs (AMD EPYC).", "r²SCAN+SOC single point with density of states (6 atoms, 270 k-points, 2,160-point k-mesh for the density of states): 81 s on 16 vCPUs (AMD EPYC).", "Together these used 3.5 vCPU-hours."]}}